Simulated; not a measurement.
{"formula": "Ta6CoSn2", "space_group": "P-62m", "property": "plasma frequency and Fermi velocity", "method": {"name": "r²SCAN", "program": "The DFT code and BoltzTraP2 26.3.1", "known_error": "In our tests on 28 metals, its plasma frequencies missed the measured ones by 13% in the median and were mostly too high, most of all in the magnets Fe and FeSn, at 1.7 and 2.6 times the measured."}, "notes": ["BoltzTraP2 interpolated the bands from 370 irreducible k-points. The sums over the Fermi surface are at 300 K, without spin–orbit coupling. The plasma frequency is Drude's, unscreened. All electrons are taken to have one mean free path λ, which isn't calculated. Correlations that make electrons heavier are left out.", "These are the figures of the magnetic order that is given, and can change much with that order.", "The remaining notes are on the crystal's structure and ground state.", "r²SCAN puts the magnetic metals Cr, Fe and Co too low in energy beside many of their compounds, so one that has been made can seem unstable, most of all where that element is among its competing phases."], "caution": "The crystal's structure or ground state is in some doubt; see the notes after the results.", "values": {"plasma_frequency_eV": 2.61, "rms_fermi_velocity_1e5_m_per_s": 3.13, "resistivity_times_mean_free_path_1e-16_ohm_m2": 23.9, "lowest_plasma_frequency_eV": 2.2, "highest_plasma_frequency_eV": 3.27, "resistivity_times_mean_free_path_along_best_axis_1e-16_ohm_m2": 15.8, "resistivity_times_mean_free_path_along_worst_axis_1e-16_ohm_m2": 32.3}, "structure": {"cell": {"a": 7.363, "c": 3.442}, "sites": [["Ta", "3f", 0.3854, 0, 0], ["Ta", "3g", 0.7595, 0, 0.5], ["Co", "1a", 0, 0, 0], ["Sn", "2d", "1/3", "2/3", 0.5]], "relaxed_in": "r²SCAN", "starting_structure": "a calculated one from the Alexandria database"}, "ground_state": {"method": "r²SCAN", "program": "dft", "energy_above_hull_meV_per_atom": 104, "magnetic_order": "antiferromagnetic", "kind_of_order_is_decided_in_this_method": false}, "notes_on_the_results": {"notes": ["The plasma frequency is 2.20 eV in the ab plane and 3.27 along c, with a root mean square of 2.61. On their own k-mesh, these sums have 0.48 states per eV and atom at the Fermi level.", "The resistivity times λ is 32.3 × 10⁻¹⁶ Ω m² in the ab plane and 15.8 along c, with a harmonic mean of 23.9.", "The remaining notes are on the crystal's structure and ground state.", "The magnetic order is undecided, since the lowest states are too close to rank with confidence. DFT often gives a metal weak moments that the real one lacks, so this one's may not be real."]}, "run_times": {"this_property": ["r²SCAN single point with band energies, 7 runs (18 atoms, 7×7×7 k-mesh, spin-polarised): from 36 s (bands at 72 k-points) to 2.9 min (bands at 320 k-points) on 16 vCPUs, summing to 12 min.", "BoltzTraP2, band interpolation and Boltzmann transport, 4 runs (18 atoms, 18 bands): from 5 s (32 irreducible k-points) to 6 s (370 irreducible k-points) on 4 vCPUs (AMD EPYC), summing to 21 s.", "Together these used 3.3 vCPU-hours."]}}